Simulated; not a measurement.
{"formula": "Ba2Y(CO3)2F3", "space_group": "Pbcn", "property": "point defect", "of": {"defect": "F on O's site", "site": ["O", "8d", 0.0894, 0.4797, 0.8862]}, "method": {"name": "HSE06 supercell at one k-point, with the atoms held where r²SCAN left them after a search in PBEsol, and corrected for its size", "program": "VASP 6.6.1, with our DFT code for the band gap and the permittivities, and pydefect 0.10.1 for the correction", "known_error": "This sort of defect wasn't checked systematically, but donors' levels deeper than 0.1 eV were 0.3 eV from measured ones on average, and anion vacancies' 0.5 eV."}, "notes": ["The study in r²SCAN has these doubts. A charge more negative than −1 would be unusual for this defect, and isn't counted. Its last electrons may be trapped on the host's atoms beside it. Whether a charge more negative than −1 is stable isn't known, since that turns on an energy that this method can't give. The hybrid ran only on its structures, so a level beside a charge of −2 isn't settled here either.", "Only the nearest neighbours are listed, so longer bonds may be left out.", "The remaining notes are on the crystal's structure and ground state.", "The gap in r²SCAN is typically 20 to 30% too narrow, by our tests."], "caution": "Some of these results are doubtful; see the notes after them.", "structure": {"cell": {"a": 9.467, "b": 6.96, "c": 11.805}, "sites": [["Ba", "8d", 0.1203, 0.2382, 0.0711], ["Y", "4c", 0, 0.7726, 0.25], ["C", "8d", 0.1943, 0.4795, 0.3204], ["O", "8d", 0.0894, 0.4797, 0.8862], ["O", "8d", 0.1876, 0.4562, 0.7176], ["O", "8d", 0.202, 0.1197, 0.8552], ["F", "4c", 0, 0.1003, 0.25], ["F", "8d", 0.0941, 0.1504, 0.578]], "relaxed_in": "r²SCAN", "starting_structure": "a measured one from the Crystallography Open Database"}, "values": {"host_band_gap_eV": 7.36, "stable_charges": [1, -1], "further_charges_may_be_stable": true, "transition_levels": [{"charges": "+1/-1", "above_valence_band_eV": 4.05, "below_conduction_band_eV": 3.31}]}, "ground_state": {"method": "r²SCAN", "program": "our DFT code", "energy_above_hull_meV_per_atom": 0, "magnetic_order": "none"}, "notes_on_the_results": {"notes": ["Charges from +1 to −3 were calculated, in a supercell of 112 atoms whose images lie 11.7 Å apart. There, at one mean-value k-point, away from Γ, VASP relaxed 20 defect structures with PBEsol, and then, with r²SCAN, the best at each charge that the defect held. A relaxation stops, often at its first step in the second functional, once it is predicted to gain under 4 meV more in the first or 8 meV in the second, and that gain is counted. One that runs out of steps may have up to 50 meV left. The size correction (after Kumagai and Oba) uses a static permittivity of 7.8 to 9.8 by axis. Of three sites it is on the one that is lowest at a charge of +1, by 0.07 and 0.17 eV in PBEsol. Its other charges were started only there, and on another site its levels may differ.", "VASP then ran HSE06 on five of the defect's structures and on the perfect cell, with the atoms held. Those are the states that were stable in r²SCAN or might become so, and the hybrid hasn't tested any other charge. The valence-band top is the perfect cell's highest level, moved by r²SCAN's step from its k-point to the true top, and the gap of 7.4 eV is HSE06's by our DFT code.", "As the Fermi level rises through the gap, the defect's charge seems to go from +1 to −1, then −2, then −3. (+1/−1) lies 4.05 eV above the valence-band top and 3.31 eV below the conduction-band bottom. It takes more than one electron at once (negative U), and there the charge 0 lies 0.18 eV higher. (−1/−2) isn't settled, and came out 6.77 eV above the valence-band top and 0.59 eV below the conduction-band bottom. (−2/−3) isn't settled, and came out 7.05 eV above the valence-band top and 0.32 eV below the conduction-band bottom.", "Counting from the valence-band top, the study from r²SCAN's energies, in the same gap, has (+1/−1) at 3.93 eV; (−1/−2) at 6.60 eV; (−2/−3) at 6.93 eV. Not all of that study's levels are settled.", "At a charge of +1, it has 1 C at 1.45 Å, where O had 1 C at 1.29 Å. At a charge of −1, it has 1 Y at 2.24 Å, 1 F at 2.53 Å, 2 Ba at 2.54 to 2.59 Å and 3 O at 2.55 to 2.66 Å, where O had 1 C at 1.29 Å, 2 O at 2.20 to 2.23 Å and 1 Ba at 2.77 Å (of which 1 C is now 2.87 Å away), and lies 0.7 Å off the site, and one O atom has moved 1.0 Å off its site. At a charge of −2, with one unpaired electron and 70% of the atoms' spin on one C and one Y, it has 1 Y at 2.27 Å, 2 Ba at 2.54 to 2.59 Å, 1 F at 2.58 Å, 2 O at 2.63 to 2.68 Å and 1 C at 2.75 Å, where O had 1 C at 1.29 Å and 1 O at 2.20 Å, and lies 0.6 Å off the site, and one C atom has moved 0.9 Å away from the defect's site. At a charge of −3, it has 1 Y at 2.33 Å, 1 C at 2.52 Å, 3 O at 2.52 to 2.76 Å, 2 Ba at 2.53 to 2.56 Å and 1 F at 2.54 Å, where O had 1 C at 1.29 Å, 1 O at 2.20 Å and 1 Y at 2.53 Å, and lies 0.8 Å off the site, and one C atom has moved 0.7 Å off its site.", "At a charge of −1, HSE06 leaves a force of 0.7 eV/Å, net of any in the perfect cell, on an atom, so that state might gain up to some tenths of an eV by relaxing.", "HSE06 often makes so wide a gap too narrow, by a few tenths of an eV or, in the widest, by over 2 eV, so levels may lie further from one edge or both than is given, and one just inside the true gap may be missed."]}, "run_times": {"this_property": ["Our DFT code, r²SCAN single point (56 atoms, 12 k-points): 17 s on 4 vCPUs (AMD EPYC 9R45).", "Our DFT code, HSE06 single point with band energies (56 atoms, 8 k-points, bands at 5 k-points): 6.5 min on 32 vCPUs (AMD EPYC).", "Our DFT code, r²SCAN single point with band energies (56 atoms, 45 k-points, bands at 4 k-points): 25 s on 16 vCPUs (AMD EPYC).", "Our DFT code, r²SCAN DFPT Γ-point phonons, permittivity and Born charges with their ground state (56 atoms, 12 k-points, further k-points of its own for the field's response): 4.3 min on 16 vCPUs (AMD EPYC).", "pydefect, finite-size charge corrections, 27 runs: 2 to 4 s each on 4 vCPUs, summing to 66 s.", "Its runs, timed or not, include those on the perfect crystal, and the semilocal search for the defect's structures."]}}